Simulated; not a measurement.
{"series": "Grain boundaries in Pt (fcc): the misorientation of the (310) twin, on other planes through [001]", "what_changes": "the plane's inclination to (310)", "about": "These values are gathered from the members' own records, and the series may have further members that aren't given here. A pair of members is compared in the methods that have both. The methods disagree on it if two put it in opposite orders, each by more than any stated margin, and it's otherwise too close to tell if one is within that margin. Signs are counted likewise. A percentage is null where the mean size is within the margin. Agreement between methods doesn't show that they're right.", "quantities": [{"quantity": "the boundary's energy, in J/m²", "methods_and_checks": ["DFT at 0 K in the DFT code, on the lowest form that a search with potentials found, but for any that was set aside. The parted faces keep the boundary's repeat, with no larger reconstruction, and may keep part of the boundary. This sort missed its lab check, of clean boundaries in metals. The median of three of our higher-energy boundaries stood for a polycrystal. The energies were measured hot, and ours are at 0 K. Works of separation are unchecked."], "members": [{"member": "0.0°, Σ5 (310)[001] symmetric tilt boundary"}, {"member": "45.0°, Σ5 (210)[001] symmetric tilt boundary"}]}, {"quantity": "the work of separation, in J/m²", "methods_and_checks": ["DFT at 0 K in the DFT code, on the lowest form that a search with potentials found, but for any that was set aside. The parted faces keep the boundary's repeat, with no larger reconstruction, and may keep part of the boundary. This sort missed its lab check, of clean boundaries in metals. The median of three of our higher-energy boundaries stood for a polycrystal. The energies were measured hot, and ours are at 0 K. Works of separation are unchecked."], "members": [{"member": "0.0°, Σ5 (310)[001] symmetric tilt boundary"}, {"member": "45.0°, Σ5 (210)[001] symmetric tilt boundary"}]}, {"quantity": "the excess volume, in Å³/Å²", "methods_and_checks": ["DFT at 0 K in the DFT code, on the lowest form that a search with potentials found, but for any that was set aside. The parted faces keep the boundary's repeat, with no larger reconstruction, and may keep part of the boundary. This sort missed its lab check, of clean boundaries in metals. The median of three of our higher-energy boundaries stood for a polycrystal. The energies were measured hot, and ours are at 0 K. Works of separation are unchecked."], "members": [{"member": "0.0°, Σ5 (310)[001] symmetric tilt boundary"}, {"member": "45.0°, Σ5 (210)[001] symmetric tilt boundary"}]}]}